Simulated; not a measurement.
{"formula": "LaFeCoC2", "space_group": "I-4m2", "property": "orbital make-up of the electronic states", "method": {"name": "r²SCAN, with Löwdin's projections of the states", "program": "our DFT code", "known_error": "In our tests on 61 crystals, our DFT code and VASP agreed within 0.05 eV on a centre and 1 point on a share nine times in ten, but another choice of orbitals often changes a share by 10 to 60% of itself, and typically moves a centre by 0.1 eV, or by 0.3 for an early metal's d and 0.7 for a metal's p."}, "notes": ["Our DFT code projects the states on free atoms' orbitals, made orthogonal by Löwdin's method, and our own script averages over energy, so counts and shares are approximate.", "A shell's centre is the mean energy of the middle 80% of its filled states, over all its element's atoms, and its marks are the means around their 10% and 90% points. Its count includes its share of the bonds, so a formally empty shell has one too.", "Energies are from the Fermi level, and states are counted down to −12 eV, or −17 for La 5d and C 2p. A shell may have gaps between its marks, so its centre is a mean and needn't be a level. Weight in a distant band can pull a mark far out, and the centre too.", "Densities of states are of both spins, and are converged to about 5%, except beside narrow peaks and in dips. Those at the Fermi level are averaged over about 0.1 eV, so beside a steep edge they take in its tail.", "The rest of the states lies in shells that aren't named, such as most elements' outer s, or in no orbital, as between the atoms. Most metals' empty p shells aren't projected on, so their neighbours' counts and shares take in part of that weight.", "The d shell of La is wide enough to take in part of the neighbours' states, so its weight in the filled states and at the Fermi level can be too high.", "The f shell of La is empty in the free atom, so its count is mixed in from other states, and its weight in the filled states and at the Fermi level depends much on the projection.", "The remaining notes are on the crystal's structure and ground state.", "r²SCAN puts the magnetic metals Cr, Fe and Co too low in energy beside many of their compounds, so one that has been made can seem unstable, most of all where that element is among its competing phases."], "values": {"filled_shells": {"La 5d": {"electrons_per_atom": 2.0, "centre_eV": null, "lower_mark_eV": null, "upper_mark_eV": -0.6}, "La 4f": {"electrons_per_atom": 0.2, "centre_eV": -1.96, "lower_mark_eV": -5.8, "upper_mark_eV": -0.3}, "Fe 3d": {"electrons_per_atom": 6.8, "centre_eV": -2.48, "lower_mark_eV": -5.5, "upper_mark_eV": -0.6}, "Co 3d": {"electrons_per_atom": 7.7, "centre_eV": -2.7, "lower_mark_eV": -5.4, "upper_mark_eV": -0.8}, "C 2p": {"electrons_per_atom": 3.2, "centre_eV": -4.56, "lower_mark_eV": -6.2, "upper_mark_eV": -2.4}}, "states_at_the_fermi_level_per_eV_per_atom": 0.38, "mean_states_per_eV_per_atom_in_ranges_from_the_fermi_level": {"−1.5 to 0 eV": 0.82, "−0.3 to 0 eV": 0.36, "0 to 0.3 eV": 0.41, "0 to 1.5 eV": 0.63}, "shares_at_the_fermi_level_percent": {"Fe 3d": 29, "La 5d": 26, "Co 3d": 20, "C 2p": 15, "La 4f": 5, "the rest": 6}, "states_at_the_fermi_level_per_eV_per_atom_of_its_element": {"La 5d": 0.48, "La 4f": 0.1, "Fe 3d": 0.55, "Co 3d": 0.37, "C 2p": 0.14}}, "structure": {"cell": {"a": 3.4, "c": 10.524}, "sites": [["La", "2a", 0, 0, 0], ["Fe", "2c", 0, 0.5, 0.25], ["Co", "2d", 0, 0.5, 0.75], ["C", "4e", 0, 0, 0.3362]], "relaxed_in": "r²SCAN", "starting_structure": "a calculated one from the Alexandria database"}, "ground_state": {"method": "r²SCAN", "program": "our DFT code", "energy_above_hull_meV_per_atom": 151, "magnetic_order": "none"}, "notes_on_the_results": {"notes": ["Part of La 5d lies far down, among the s bands, which pull its lower mark down to −9.9 eV, and can pull its centre too, which comes out at −3.37 eV, so neither is given as a value.", "Within 1.5 eV of the Fermi level the density of states, per eV and atom and averaged over about 0.1 eV, is highest (1.27) at −1.00 eV. It stays above half of that from −2.03 to −0.53 eV, which reaches beyond those 1.5 eV. Within 1.5 eV of the Fermi level it is lowest (0.35) at −0.10 eV."]}, "run_times": {"this_property": ["Our DFT code, r²SCAN single point with density of states (5 atoms, 11×11×11 k-mesh, 20×20×20 k-mesh for the density of states): 57 s on 4 vCPUs (AMD EPYC)."]}}